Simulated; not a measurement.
{"material": "Zn on CdSe(10-10)", "family": "semiconductors under one contact", "design": {"semiconductor": "CdSe", "face": "(10-10)", "contact": "Zn"}, "name": "Zn on CdSe(10-10)", "semiconductor": "CdSe", "semiconductor_face": "(10-10)", "contact": "Zn", "contact_structure": "hcp", "contact_space_group": "P6_3/mmc", "spin": "none, so any magnetic order is left out", "terminating_element": null, "segregated_element": null, "method": "Periodic cells of alternating semiconductor and contact, each with two interfaces and its own orientation of the contact, which takes the strain. The learned potential PET-MAD chose each cell's endings and arrangement. Our DFT code then relaxed all but the semiconductor's middle in r²SCAN (PAW, 480 eV). A barrier joins r²SCAN's Fermi level to the bulk's HSE06 band edges through the electrostatic potential in that middle, with spin–orbit coupling in the valence edge. It and the interface energy are means of the cell's two interfaces. The interface energy is against the bulk semiconductor and the strained contact, whose strain energy is the learned potential's, at the chemical potentials given, which are in the middle of any range that is left free, and against the pure element for any added atoms. That with no reservoir has each cell at the potentials that favour it least, of those that the two crystals allow. A relaxation has settled once its forces are under 0.12 eV/Å and the next step promises under 0.03 eV, or once they are under 0.35 eV/Å and two steps have gained under 0.03 eV.", "check_against_measurements": {"summary": "The calculated electron barriers were compared with 84 published values, for cleanly laid metals and a few silicides on 16 semiconductors, and their difference between two semiconductors under one contact was 0.42 eV off (root mean square), or 0.38 eV without two partly finished cases. Diamond, SiC, GaN and ZnO were then set aside, as their barriers had been 0.6 to 1.2 eV off in separate checks of changing the contact, and on the other eleven it was 0.30 eV off, against 0.58 eV for predicting none, with barriers that were 0.16 eV too low on average, and nearly 0.4 eV on ZnS, ZnTe and CdTe. The difference between two contacts on one III–V crystal was worse than predicting none, and so was that between two nitrides or other such compounds on Si or Ge. On Ge, counting a later comparison, six of the seven contacts that were calculated under 0.35 eV measure 0.49 to 0.60. The ordered alloys, InAs, GaSb, AlSb, AlP, BP, BAs, BeTe, CdSe, the polar faces of CdS, compound contacts on any of these but Si and Ge, hole barriers, interface energies and the effect of changing the face are unchecked.", "properties": {"electron barrier": {"bar": "missed, with an error in a change of 0.42 eV, against a bar of 0.40 and 1.50 for predicting no change, once two partly finished cases are counted", "least_change_taken_as_resolved": "0.45 eV"}}, "failed": {"a barrier's change between two contacts on one III–V crystal": "an error in a change of 0.22 eV, against a bar of 0.40 and 0.17 for predicting no change", "a barrier's change between two nitrides or other such compounds on Si or Ge": "an error in a change of 0.36 eV, against a bar of 0.40 and 0.26 for predicting no change"}}, "notes": ["every interface is clean and at 0 K; the search lets the outer 3 to 4 Å of each crystal mix, which for a reactive metal can take up most or all of the contact, as that may be only 11 Å thick", "the search is short and can miss the lowest arrangement, and the barriers have no image lowering or band bending", "the k-mesh is shifted to leave out the zone's centre, so states at a band's very edge aren't sampled; a negative barrier means that the Fermi level lies in the band, and its size is rough", "VASP supplied the band edges' small steps from the k-mesh to the true extrema, and the spin–orbit shift"], "caution": "Some of these results are doubtful; see the notes after them.", "electron_barrier_eV": -0.12, "hole_barrier_eV": 1.53, "hse06_band_gap_eV": 1.41, "interface_energy_J_per_m2": 0.29, "interface_energy_with_no_reservoir_J_per_m2": 0.73, "values_are": "means over the cells", "cells_without_a_result": 0, "barrier_standard_error_eV": 0.11, "barrier_standard_error_is": "from the difference between a cell's two interfaces", "chemical_potentials_against_the_elements_eV": {"Cd": -0.76, "Se": -0.76, "Zn": 0.0}, "cells": [{"contact_face": "(10-10)", "contact_strains_percent": [6.2, -1.2], "area_angstrom2": 92.4, "formula": "Cd35Se43Zn77", "electron_barrier_eV": -0.06, "hole_barrier_eV": 1.47, "interface_energy_J_per_m2": 0.19, "k_mesh": [4, 2, 1], "largest_force_eV_per_angstrom": 0.072, "relaxation_settled": true, "thickest_mixed_layer_angstrom": 2.1, "contact_atoms": 77, "contact_atoms_over_3.6_angstrom_from_the_semiconductors": 55, "structure_from_the_learned_potential": {"lattice_angstrom": [[0.0, 7.089, 0.0], [-13.038, 0.0, 0.0], [3.011, -2.491, 37.943]], "species": ["Zn", "Zn", "Zn", "Zn", "Zn", "Zn", "Zn", "Zn", "Zn", "Zn", "Zn", "Zn", "Zn", "Zn", "Zn", "Zn", "Zn", "Zn", "Zn", "Se", "Se", "Se", "Se", "Se", "Se", "Cd", "Zn", "Zn", "Cd", "Se", "Cd", "Se", "Se", "Cd", "Cd", "Se", "Cd", "Se", "Cd", "Se", "Cd", "Se", "Cd", "Se", "Cd", "Se", "Cd", "Se", "Cd", "Se", "Cd", "Se", "Cd", "Se", "Cd", "Se", "Cd", "Se", "Cd", "Se", "Cd", "Se", "Cd", "Se", "Cd", "Se", "Cd", "Se", "Cd", "Se", "Cd", "Se", "Cd", "Se", "Cd", "Se", "Cd", "Se", "Cd", "Se", "Cd", "Se", "Se", "Cd", "Cd", "Se", "Se", "Cd", "Cd", "Se", "Cd", "Cd", "Se", "Se", "Zn", "Se", "Se", "Se", "Cd", "Zn", "Se", "Zn", "Zn", "Zn", "Zn", "Zn", "Zn", "Zn", "Zn", "Zn", "Zn", "Zn", "Zn", "Zn", "Zn", "Zn", "Zn", "Zn", "Zn", "Zn", "Zn", "Zn", "Zn", "Zn", "Zn", "Zn", "Zn", "Zn", "Zn", "Zn", "Zn", "Zn", "Zn", "Zn", "Zn", "Zn", "Zn", "Zn", "Zn", "Zn", "Zn", "Zn", "Zn", "Zn", "Zn", "Zn", "Zn", "Zn", "Zn", "Zn", "Zn", "Zn", "Zn", "Zn", "Zn"], "cartesian_positions_angstrom": [[-6.62, 4.435, -14.828], [-5.07, 2.249, -14.587], [-3.533, 7.081, -14.434], [-1.96, 5.03, -14.575], [-8.26, 6.498, -14.827], [-11.42, 3.56, -14.856], [-10.672, 6.035, -14.868], [-2.597, 2.463, -14.559], [-12.393, 0.96, -14.522], [-5.97, 6.915, -14.067], [-9.921, 1.496, -14.613], [-7.515, 1.99, -14.633], [-4.318, 4.591, -13.793], [-9.054, 4.06, -14.016], [-12.729, 5.618, -13.528], [-0.475, 2.97, -13.424], [-1.408, 0.476, -13.137], [-4.562, 6.704, -11.776], [-8.798, 6.88, -11.183], [-4.294, 4.251, -11.361], [-8.865, 4.466, -11.528], [-12.927, 4.241, -11.428], [-2.395, 0.329, -10.836], [-10.847, 0.923, -10.806], [-6.587, 0.689, -10.73], [-6.653, 3.378, -10.498], [-2.051, 4.936, -10.462], [-10.773, 3.341, -10.384], [-10.893, -0.009, -8.316], [-6.572, 4.376, -8.059], [-6.547, 7.035, -8.12], [-10.847, 4.386, -8.178], [-2.147, 4.454, -8.075], [-2.177, 0.05, -8.045], [-8.742, 3.474, -6.839], [-8.745, 0.822, -6.935], [-4.351, 3.565, -6.89], [-4.389, 0.898, -6.918], [-12.994, 3.546, -6.885], [-12.998, 0.881, -6.933], [-4.346, 7.088, -4.391], [-4.346, 4.424, -4.391], [-13.038, 7.088, -4.391], [-13.038, 4.424, -4.391], [-8.692, 7.088, -4.391], [-8.692, 4.424, -4.391], [-6.519, 3.544, -3.136], [-6.519, 0.879, -3.136], [-2.173, 3.544, -3.136], [-2.173, 0.879, -3.136], [-10.865, 3.544, -3.136], [-10.865, 0.879, -3.136], [-2.173, 7.088, -0.627], [-2.173, 4.424, -0.627], [-10.865, 7.088, -0.627], [-10.865, 4.424, -0.627], [-6.519, 7.088, -0.627], [-6.519, 4.424, -0.627], [-4.346, 3.544, 0.627], [-4.346, 0.879, 0.627], [-13.038, 3.544, 0.627], [-13.038, 0.879, 0.627], [-8.692, 3.544, 0.627], [-8.692, 0.879, 0.627], [-13.038, 7.088, 3.136], [-13.038, 4.424, 3.136], [-8.692, 7.088, 3.136], [-8.692, 4.424, 3.136], [-4.346, 7.088, 3.136], [-4.346, 4.424, 3.136], [-2.173, 3.544, 4.391], [-2.173, 0.879, 4.391], [-10.865, 3.544, 4.391], [-10.865, 0.879, 4.391], [-6.519, 3.544, 4.391], [-6.519, 0.879, 4.391], [-10.851, 7.087, 6.889], [-10.921, 4.421, 6.923], [-6.513, 7.072, 6.874], [-6.5, 4.408, 6.906], [-2.192, 7.078, 6.876], [-2.14, 4.42, 6.902], [-0.016, 0.888, 8.113], [-8.72, 3.525, 8.061], [-4.302, 3.506, 8.085], [-8.67, 0.866, 8.149], [-4.35, 0.844, 8.178], [-0.022, 3.55, 8.256], [0.009, -0.011, 10.572], [-8.622, 4.409, 10.579], [-8.618, -0.013, 10.659], [-4.344, 7.036, 10.672], [-4.252, 4.355, 10.635], [-0.159, 4.417, 10.815], [-6.461, 3.553, 11.454], [-10.857, 0.987, 11.716], [-6.466, 1.102, 11.885], [-2.166, 0.999, 11.883], [-10.826, 3.726, 12.024], [-2.25, 3.553, 11.946], [-6.508, 4.812, 13.534], [-11.512, 0.584, 14.144], [-0.97, 0.094, 14.145], [-6.23, 0.306, 14.229], [-12.41, 5.177, 14.284], [-1.877, 4.725, 14.412], [-9.931, 5.657, 14.714], [-2.672, 2.228, 14.281], [-10.705, 3.149, 14.666], [-8.151, 3.505, 14.775], [-9.11, 1.044, 14.996], [-3.528, 6.785, 14.915], [-4.339, 4.163, 14.431], [-0.142, 2.487, 14.894], [-7.099, 1.763, 16.308], [-4.486, 2.106, 16.107], [-1.93, 1.014, 16.503], [-1.07, 5.83, 16.798], [-8.046, 6.217, 16.406], [-5.495, 6.742, 16.614], [-12.16, 4.024, 16.775], [-11.489, 6.429, 16.825], [-9.546, 4.11, 16.821], [-11.026, 1.763, 16.815], [-6.17, 4.155, 16.573], [-1.641, 3.404, 16.886], [-3.64, 4.948, 16.815], [-6.92, 6.063, 18.779], [-8.696, 1.012, 18.276], [-10.381, 3.05, 19.056], [-1.221, 0.191, 18.892], [-12.547, 5.236, 19.026], [-3.105, 2.167, 18.606], [-4.964, 4.161, 18.912], [-5.836, 1.537, 18.64], [-7.732, 3.484, 18.595], [-9.638, 5.644, 18.812], [-0.067, 2.555, 18.77], [-11.302, 0.591, 19.074], [-2.257, 4.676, 19.115], [-3.973, 6.736, 18.731], [-8.583, -0.326, 20.882], [-10.411, 1.674, 21.482], [-12.2, 3.698, 21.078], [-2.879, 0.678, 20.882], [-0.986, 5.74, 21.183], [-4.72, 2.568, 20.853], [-6.651, 4.62, 20.907], [-7.672, 2.108, 20.739], [-9.413, 4.196, 21.146], [-11.186, 6.136, 21.192], [-1.87, 3.165, 21.342], [-13.053, 1.169, 21.03], [-3.861, 5.235, 21.135], [-5.826, 0.128, 20.949]]}, "structure_relaxed_in_r2scan": {"lattice_angstrom": [[0.0, 7.089, 0.0], [-13.038, 0.0, 0.0], [3.019, -2.509, 37.971]], "species": ["Zn", "Zn", "Zn", "Zn", "Zn", "Zn", "Zn", "Zn", "Zn", "Zn", "Zn", "Zn", "Zn", "Zn", "Zn", "Zn", "Zn", "Zn", "Zn", "Se", "Se", "Se", "Se", "Se", "Se", "Cd", "Zn", "Zn", "Cd", "Se", "Cd", "Se", "Se", "Cd", "Cd", "Se", "Cd", "Se", "Cd", "Se", "Cd", "Se", "Cd", "Se", "Cd", "Se", "Cd", "Se", "Cd", "Se", "Cd", "Se", "Cd", "Se", "Cd", "Se", "Cd", "Se", "Cd", "Se", "Cd", "Se", "Cd", "Se", "Cd", "Se", "Cd", "Se", "Cd", "Se", "Cd", "Se", "Cd", "Se", "Cd", "Se", "Cd", "Se", "Cd", "Se", "Cd", "Se", "Se", "Cd", "Cd", "Se", "Se", "Cd", "Cd", "Se", "Cd", "Cd", "Se", "Se", "Zn", "Se", "Se", "Se", "Cd", "Zn", "Se", "Zn", "Zn", "Zn", "Zn", "Zn", "Zn", "Zn", "Zn", "Zn", "Zn", "Zn", "Zn", "Zn", "Zn", "Zn", "Zn", "Zn", "Zn", "Zn", "Zn", "Zn", "Zn", "Zn", "Zn", "Zn", "Zn", "Zn", "Zn", "Zn", "Zn", "Zn", "Zn", "Zn", "Zn", "Zn", "Zn", "Zn", "Zn", "Zn", "Zn", "Zn", "Zn", "Zn", "Zn", "Zn", "Zn", "Zn", "Zn", "Zn", "Zn", "Zn", "Zn", "Zn", "Zn"], "cartesian_positions_angstrom": [[-6.645, 4.435, -14.743], [-5.108, 2.255, -14.51], [-3.532, 7.097, -14.393], [-1.972, 5.012, -14.534], [-8.251, 6.492, -14.767], [-11.406, 3.563, -14.817], [-10.669, 6.035, -14.84], [-2.685, 2.475, -14.458], [-12.305, 0.955, -14.466], [-5.951, 6.871, -14.099], [-9.882, 1.484, -14.646], [-7.51, 1.955, -14.558], [-4.35, 4.637, -13.785], [-9.056, 4.005, -13.991], [-12.754, 5.612, -13.512], [-0.481, 3.004, -13.515], [-1.381, 0.504, -13.216], [-4.551, 6.713, -11.757], [-8.779, 6.889, -11.171], [-4.291, 4.255, -11.353], [-8.862, 4.473, -11.515], [-12.937, 4.196, -11.432], [-2.353, 0.315, -10.875], [-10.824, 0.927, -10.777], [-6.574, 0.693, -10.71], [-6.651, 3.384, -10.508], [-2.036, 4.932, -10.485], [-10.786, 3.349, -10.402], [-10.894, -0.009, -8.309], [-6.57, 4.375, -8.048], [-6.542, 7.035, -8.121], [-10.85, 4.384, -8.175], [-2.149, 4.472, -8.073], [-2.177, 0.074, -8.106], [-8.747, 3.473, -6.852], [-8.741, 0.82, -6.916], [-4.345, 3.563, -6.906], [-4.378, 0.897, -6.91], [-13.003, 3.549, -6.903], [-13.005, 0.883, -6.926], [-4.346, 7.088, -4.391], [-4.346, 4.424, -4.391], [-13.038, 7.088, -4.391], [-13.038, 4.424, -4.391], [-8.692, 7.088, -4.391], [-8.692, 4.424, -4.391], [-6.519, 3.544, -3.136], [-6.519, 0.879, -3.136], [-2.173, 3.544, -3.136], [-2.173, 0.879, -3.136], [-10.865, 3.544, -3.136], [-10.865, 0.879, -3.136], [-2.173, 7.088, -0.627], [-2.173, 4.424, -0.627], [-10.865, 7.088, -0.627], [-10.865, 4.424, -0.627], [-6.519, 7.088, -0.627], [-6.519, 4.424, -0.627], [-4.346, 3.544, 0.627], [-4.346, 0.879, 0.627], [-13.038, 3.544, 0.627], [-13.038, 0.879, 0.627], [-8.692, 3.544, 0.627], [-8.692, 0.879, 0.627], [-13.038, 7.088, 3.136], [-13.038, 4.424, 3.136], [-8.692, 7.088, 3.136], [-8.692, 4.424, 3.136], [-4.346, 7.088, 3.136], [-4.346, 4.424, 3.136], [-2.173, 3.544, 4.391], [-2.173, 0.879, 4.391], [-10.865, 3.544, 4.391], [-10.865, 0.879, 4.391], [-6.519, 3.544, 4.391], [-6.519, 0.879, 4.391], [-10.848, 7.074, 6.888], [-10.927, 4.412, 6.914], [-6.521, 7.058, 6.874], [-6.512, 4.397, 6.901], [-2.202, 7.068, 6.875], [-2.144, 4.414, 6.891], [-0.016, 0.884, 8.06], [-8.732, 3.516, 8.074], [-4.307, 3.497, 8.082], [-8.674, 0.856, 8.131], [-4.36, 0.839, 8.143], [-0.03, 3.54, 8.26], [-0.036, -0.02, 10.53], [-8.652, 4.382, 10.58], [-8.631, -0.036, 10.648], [-4.352, 7.046, 10.654], [-4.28, 4.351, 10.609], [-0.186, 4.405, 10.791], [-6.483, 3.52, 11.432], [-10.892, 0.935, 11.655], [-6.488, 1.074, 11.842], [-2.172, 0.998, 11.792], [-10.885, 3.648, 11.999], [-2.282, 3.467, 11.838], [-6.495, 4.743, 13.516], [-11.493, 0.614, 14.092], [-0.998, 0.137, 14.259], [-6.126, 0.165, 14.126], [-12.399, 5.247, 14.471], [-1.854, 4.672, 14.327], [-9.871, 5.76, 14.75], [-2.718, 2.144, 14.383], [-10.695, 3.196, 14.66], [-8.149, 3.579, 14.852], [-9.022, 1.118, 14.896], [-3.557, 6.676, 14.642], [-4.338, 4.138, 14.466], [-0.149, 2.567, 14.729], [-7.015, 1.814, 16.27], [-4.406, 2.465, 16.494], [-2.351, 0.782, 16.647], [-1.003, 5.772, 16.837], [-7.999, 6.351, 16.424], [-5.301, 6.998, 16.521], [-12.258, 3.879, 16.806], [-11.496, 6.324, 16.904], [-9.633, 4.204, 16.835], [-10.938, 1.7, 16.806], [-6.241, 4.33, 16.677], [-1.727, 3.277, 16.862], [-3.588, 5.101, 16.814], [-6.814, 6.084, 18.73], [-8.662, 1.074, 18.346], [-10.426, 3.074, 19.042], [-1.161, 0.16, 18.935], [-12.508, 5.189, 19.079], [-2.996, 2.117, 18.829], [-4.819, 4.082, 18.915], [-5.889, 1.56, 18.71], [-7.817, 3.595, 18.681], [-9.628, 5.699, 18.852], [-0.178, 2.593, 18.894], [-11.397, 0.617, 19.068], [-2.169, 4.66, 19.082], [-4.049, 6.672, 18.871], [-8.51, -0.348, 20.939], [-10.348, 1.672, 21.504], [-12.107, 3.722, 21.162], [-2.893, 0.649, 20.981], [-0.979, 5.758, 21.243], [-4.8, 2.539, 20.98], [-6.586, 4.6, 20.922], [-7.654, 2.104, 20.772], [-9.395, 4.195, 21.145], [-11.111, 6.179, 21.211], [-1.95, 3.171, 21.308], [-13.03, 1.186, 21.123], [-3.802, 5.201, 21.156], [-5.826, 0.079, 20.943]]}}, {"contact_face": "(0001)", "contact_strains_percent": [5.5, -2.4], "area_angstrom2": 92.4, "formula": "Cd35Se40Zn106", "electron_barrier_eV": -0.18, "hole_barrier_eV": 1.6, "interface_energy_J_per_m2": 0.4, "rough_electron_barriers_at_the_semiconductors_upper_and_lower_faces_from_the_field_in_its_middle_eV": [0.04, -0.4], "k_mesh": [4, 2, 1], "largest_force_eV_per_angstrom": 0.078, "relaxation_settled": true, "thickest_mixed_layer_angstrom": 0.9, "contact_atoms": 106, "contact_atoms_over_3.6_angstrom_from_the_semiconductors": 80, "structure_from_the_learned_potential": {"lattice_angstrom": [[4.346, 7.089, 0.0], [-8.692, 7.089, 0.0], [1.223, -0.592, 40.685]], "species": ["Zn", "Zn", "Zn", "Zn", "Zn", "Zn", "Zn", "Zn", "Zn", "Zn", "Zn", "Zn", "Zn", "Zn", "Zn", "Zn", "Zn", "Zn", "Zn", "Zn", "Zn", "Zn", "Zn", "Zn", "Zn", "Zn", "Zn", "Se", "Se", "Se", "Se", "Zn", "Zn", "Zn", "Se", "Cd", "Cd", "Se", "Se", "Cd", "Cd", "Se", "Cd", "Se", "Cd", "Se", "Cd", "Se", "Cd", "Se", "Cd", "Se", "Cd", "Se", "Cd", "Se", "Cd", "Se", "Cd", "Se", "Cd", "Se", "Cd", "Se", "Cd", "Se", "Cd", "Se", "Cd", "Se", "Cd", "Se", "Cd", "Se", "Cd", "Se", "Cd", "Se", "Cd", "Se", "Cd", "Se", "Cd", "Se", "Cd", "Se", "Cd", "Se", "Se", "Se", "Se", "Cd", "Cd", "Cd", "Cd", "Cd", "Cd", "Se", "Se", "Se", "Se", "Se", "Se", "Zn", "Cd", "Cd", "Zn", "Zn", "Zn", "Zn", "Zn", "Zn", "Zn", "Zn", "Zn", "Zn", "Zn", "Zn", "Zn", "Zn", "Zn", "Zn", "Zn", "Zn", "Zn", "Zn", "Zn", "Zn", "Zn", "Zn", "Zn", "Zn", "Zn", "Zn", "Zn", "Zn", "Zn", "Zn", "Zn", "Zn", "Zn", "Zn", "Zn", "Zn", "Zn", "Zn", "Zn", "Zn", "Zn", "Zn", "Zn", "Zn", "Zn", "Zn", "Zn", "Zn", "Zn", "Zn", "Zn", "Zn", "Zn", "Zn", "Zn", "Zn", "Zn", "Zn", "Zn", "Zn", "Zn", "Zn", "Zn", "Zn", "Zn", "Zn", "Zn", "Zn", "Zn", "Zn", "Zn", "Zn", "Zn"], "cartesian_positions_angstrom": [[0.332, 3.787, -14.907], [-2.212, 3.734, -14.833], [-2.022, 8.568, -14.685], [-0.498, 10.935, -14.759], [-6.032, 6.208, -14.621], [-0.768, 6.162, -14.606], [-3.39, 6.07, -14.614], [-5.734, 10.852, -14.572], [-3.158, 11.023, -14.566], [-4.631, 8.43, -14.471], [-4.355, 13.425, -14.415], [-1.137, 1.563, -14.129], [0.575, 8.321, -14.337], [1.752, 6.064, -14.17], [-7.254, 8.552, -14.147], [-2.006, 5.095, -12.596], [-3.336, 2.965, -12.651], [-1.558, 10.053, -12.594], [1.378, 3.629, -12.589], [-3.103, 7.446, -12.395], [-2.691, 12.431, -12.31], [-5.23, 12.227, -12.244], [-4.331, 9.804, -12.31], [-5.565, 7.432, -12.175], [0.47, 7.218, -11.899], [0.013, 0.358, -11.847], [-4.506, 5.111, -11.856], [-0.034, 4.861, -11.066], [2.333, 8.244, -10.592], [-1.569, 8.205, -10.621], [-6.904, 8.393, -10.353], [-2.274, 3.666, -10.425], [-2.836, 10.616, -10.411], [-5.798, 10.637, -10.315], [-2.216, 11.488, -8.227], [2.246, 7.171, -8.133], [-2.149, 7.07, -8.217], [2.27, 4.5, -8.157], [-2.27, 4.413, -8.14], [-6.548, 7.056, -8.063], [-0.067, 10.572, -6.856], [0.006, 7.927, -6.922], [-4.336, 10.601, -6.838], [-4.317, 7.941, -6.949], [0.026, 3.63, -6.933], [0.023, 0.963, -6.85], [0.0, 7.088, -4.391], [0.0, 4.424, -4.391], [-4.346, 7.088, -4.391], [-4.346, 4.424, -4.391], [-4.346, 14.177, -4.391], [-4.346, 11.513, -4.391], [-2.173, 3.544, -3.136], [2.173, 7.968, -3.136], [-2.173, 10.633, -3.136], [-2.173, 7.968, -3.136], [-6.519, 10.633, -3.136], [-6.519, 7.968, -3.136], [2.173, 7.088, -0.627], [2.173, 4.424, -0.627], [-2.173, 7.088, -0.627], [-2.173, 4.424, -0.627], [-6.519, 7.088, -0.627], [-2.173, 11.513, -0.627], [0.0, 3.544, 0.627], [0.0, 0.879, 0.627], [0.0, 10.633, 0.627], [0.0, 7.968, 0.627], [-4.346, 10.633, 0.627], [-4.346, 7.968, 0.627], [-4.346, 14.177, 3.136], [-4.346, 11.513, 3.136], [0.0, 7.088, 3.136], [0.0, 4.424, 3.136], [-4.346, 7.088, 3.136], [-4.346, 4.424, 3.136], [-6.519, 10.633, 4.391], [-6.519, 7.968, 4.391], [-2.173, 3.544, 4.391], [2.173, 7.968, 4.391], [-2.173, 10.633, 4.391], [-2.173, 7.968, 4.391], [-6.514, 7.031, 6.86], [-2.16, 11.462, 6.947], [2.182, 7.032, 6.854], [2.177, 4.381, 6.941], [-2.163, 7.072, 6.88], [-2.173, 4.409, 6.926], [0.001, 0.882, 8.057], [-4.357, 7.944, 8.088], [0.031, 7.929, 8.11], [-4.32, 3.502, 8.198], [-4.339, 10.608, 8.217], [-0.011, 3.545, 8.198], [4.327, 7.047, 10.496], [-4.341, 6.946, 10.52], [0.065, 7.021, 10.583], [-4.371, 11.491, 10.754], [-4.257, 4.31, 10.783], [-0.082, 4.358, 10.784], [-2.17, 8.016, 11.569], [-6.516, 7.902, 11.732], [2.217, 8.093, 11.789], [-2.163, 3.554, 11.907], [2.134, 3.509, 12.086], [-2.178, 10.672, 12.149], [-2.099, 7.264, 13.923], [-7.3, 7.201, 14.04], [-3.546, 4.876, 14.108], [3.123, 7.244, 14.082], [-0.888, 4.821, 14.186], [-4.366, 11.998, 14.361], [-2.331, 2.628, 14.427], [0.342, 7.094, 14.6], [1.701, 4.895, 14.566], [-6.093, 4.894, 14.62], [-4.577, 7.195, 14.622], [-0.604, 9.521, 14.676], [-5.777, 9.646, 14.644], [0.264, 2.368, 14.758], [-3.226, 9.558, 14.72], [-2.153, 5.731, 16.553], [1.934, 8.039, 16.434], [-6.069, 7.963, 16.66], [-3.058, 12.753, 16.844], [3.047, 5.701, 16.867], [-1.009, 3.365, 16.867], [-3.581, 3.36, 16.813], [-1.85, 10.371, 16.936], [1.593, 3.316, 16.91], [-3.348, 8.007, 17.009], [-4.468, 10.431, 16.955], [0.432, 5.676, 16.998], [0.06, 0.876, 17.139], [-4.762, 5.688, 16.95], [-0.68, 7.998, 17.047], [-3.493, 4.865, 19.134], [-4.681, 7.244, 19.262], [-7.276, 7.214, 19.258], [0.221, 2.49, 19.251], [-0.918, 4.862, 19.2], [-2.074, 7.202, 19.227], [-3.247, 9.577, 19.281], [-5.861, 9.556, 19.096], [1.71, 4.893, 19.208], [0.543, 7.245, 19.35], [-0.63, 9.582, 19.243], [-6.131, 4.855, 19.182], [-4.391, 11.97, 19.224], [3.124, 7.216, 19.357], [-2.383, 2.428, 19.007], [-3.604, 3.246, 21.406], [-4.779, 5.61, 21.439], [-3.032, 12.689, 21.517], [0.149, 0.819, 21.684], [-1.018, 3.226, 21.444], [-2.164, 5.614, 21.459], [-3.335, 7.971, 21.606], [-5.948, 7.96, 21.493], [1.608, 3.254, 21.404], [0.451, 5.617, 21.563], [-0.72, 7.966, 21.604], [-1.872, 10.333, 21.538], [-4.473, 10.351, 21.508], [3.071, 5.605, 21.585], [1.902, 7.953, 21.601], [-3.549, 4.87, 23.686], [-4.728, 7.215, 23.854], [-7.279, 7.256, 24.032], [0.235, 2.453, 23.685], [-0.912, 4.859, 23.737], [-2.112, 7.182, 23.843], [-3.252, 9.566, 23.912], [-5.833, 9.55, 23.66], [1.74, 4.898, 23.774], [0.565, 7.237, 23.922], [-0.66, 9.598, 23.785], [-6.151, 4.899, 23.771], [-4.38, 11.967, 23.912], [3.175, 7.199, 24.102], [-2.382, 2.459, 23.695]]}, "structure_relaxed_in_r2scan": {"lattice_angstrom": [[4.346, 7.089, 0.0], [-8.692, 7.089, 0.0], [1.241, -0.54, 40.668]], "species": ["Zn", "Zn", "Zn", "Zn", "Zn", "Zn", "Zn", "Zn", "Zn", "Zn", "Zn", "Zn", "Zn", "Zn", "Zn", "Zn", "Zn", "Zn", "Zn", "Zn", "Zn", "Zn", "Zn", "Zn", "Zn", "Zn", "Zn", "Se", "Se", "Se", "Se", "Zn", "Zn", "Zn", "Se", "Cd", "Cd", "Se", "Se", "Cd", "Cd", "Se", "Cd", "Se", "Cd", "Se", "Cd", "Se", "Cd", "Se", "Cd", "Se", "Cd", "Se", "Cd", "Se", "Cd", "Se", "Cd", "Se", "Cd", "Se", "Cd", "Se", "Cd", "Se", "Cd", "Se", "Cd", "Se", "Cd", "Se", "Cd", "Se", "Cd", "Se", "Cd", "Se", "Cd", "Se", "Cd", "Se", "Cd", "Se", "Cd", "Se", "Cd", "Se", "Se", "Se", "Se", "Cd", "Cd", "Cd", "Cd", "Cd", "Cd", "Se", "Se", "Se", "Se", "Se", "Se", "Zn", "Cd", "Cd", "Zn", "Zn", "Zn", "Zn", "Zn", "Zn", "Zn", "Zn", "Zn", "Zn", "Zn", "Zn", "Zn", "Zn", "Zn", "Zn", "Zn", "Zn", "Zn", "Zn", "Zn", "Zn", "Zn", "Zn", "Zn", "Zn", "Zn", "Zn", "Zn", "Zn", "Zn", "Zn", "Zn", "Zn", "Zn", "Zn", "Zn", "Zn", "Zn", "Zn", "Zn", "Zn", "Zn", "Zn", "Zn", "Zn", "Zn", "Zn", "Zn", "Zn", "Zn", "Zn", "Zn", "Zn", "Zn", "Zn", "Zn", "Zn", "Zn", "Zn", "Zn", "Zn", "Zn", "Zn", "Zn", "Zn", "Zn", "Zn", "Zn", "Zn", "Zn", "Zn", "Zn", "Zn", "Zn"], "cartesian_positions_angstrom": [[0.325, 3.785, -14.832], [-2.23, 3.73, -14.789], [-2.048, 8.493, -14.628], [-0.502, 10.92, -14.762], [-6.024, 6.19, -14.59], [-0.78, 6.13, -14.71], [-3.407, 6.135, -14.646], [-5.739, 10.824, -14.578], [-3.145, 10.936, -14.536], [-4.658, 8.436, -14.519], [-4.296, 13.35, -14.52], [-1.178, 1.444, -14.383], [0.53, 8.286, -14.298], [1.786, 6.075, -14.476], [-7.281, 8.564, -14.178], [-2.025, 5.127, -12.664], [-3.349, 2.954, -12.635], [-1.521, 9.999, -12.55], [1.42, 3.707, -12.513], [-3.125, 7.421, -12.284], [-2.666, 12.349, -12.27], [-5.185, 12.182, -12.339], [-4.247, 9.769, -12.334], [-5.602, 7.441, -12.145], [0.345, 7.537, -11.759], [-0.054, 0.302, -11.875], [-4.506, 5.151, -11.914], [-0.075, 5.065, -11.178], [2.368, 8.283, -10.539], [-1.706, 8.244, -10.415], [-7.01, 8.492, -10.437], [-2.209, 3.712, -10.47], [-2.91, 10.539, -10.32], [-5.601, 10.627, -10.325], [-2.186, 11.547, -8.21], [2.241, 7.136, -8.132], [-2.183, 7.023, -8.088], [2.258, 4.473, -8.197], [-2.246, 4.383, -8.14], [-6.551, 7.122, -8.17], [-0.07, 10.578, -6.878], [0.018, 7.928, -6.891], [-4.324, 10.653, -6.869], [-4.357, 7.977, -6.922], [0.042, 3.597, -6.944], [0.026, 0.939, -6.843], [0.0, 7.088, -4.391], [0.0, 4.424, -4.391], [-4.346, 7.088, -4.391], [-4.346, 4.424, -4.391], [-4.346, 14.177, -4.391], [-4.346, 11.513, -4.391], [-2.173, 3.544, -3.136], [2.173, 7.968, -3.136], [-2.173, 10.633, -3.136], [-2.173, 7.968, -3.136], [-6.519, 10.633, -3.136], [-6.519, 7.968, -3.136], [2.173, 7.088, -0.627], [2.173, 4.424, -0.627], [-2.173, 7.088, -0.627], [-2.173, 4.424, -0.627], [-6.519, 7.088, -0.627], [-2.173, 11.513, -0.627], [0.0, 3.544, 0.627], [0.0, 0.879, 0.627], [0.0, 10.633, 0.627], [0.0, 7.968, 0.627], [-4.346, 10.633, 0.627], [-4.346, 7.968, 0.627], [-4.346, 14.177, 3.136], [-4.346, 11.513, 3.136], [0.0, 7.088, 3.136], [0.0, 4.424, 3.136], [-4.346, 7.088, 3.136], [-4.346, 4.424, 3.136], [-6.519, 10.633, 4.391], [-6.519, 7.968, 4.391], [-2.173, 3.544, 4.391], [2.173, 7.968, 4.391], [-2.173, 10.633, 4.391], [-2.173, 7.968, 4.391], [-6.506, 7.012, 6.864], [-2.166, 11.445, 6.945], [2.165, 7.014, 6.859], [2.172, 4.364, 6.942], [-2.167, 7.05, 6.885], [-2.177, 4.39, 6.926], [-0.003, 0.878, 7.997], [-4.353, 7.917, 8.086], [0.019, 7.912, 8.101], [-4.328, 3.487, 8.223], [-4.344, 10.578, 8.236], [-0.015, 3.535, 8.233], [4.321, 7.006, 10.436], [-4.353, 6.927, 10.549], [0.047, 7.005, 10.599], [-4.376, 11.45, 10.753], [-4.262, 4.274, 10.793], [-0.092, 4.33, 10.809], [-2.182, 7.947, 11.62], [-6.557, 7.862, 11.666], [2.232, 8.029, 11.736], [-2.174, 3.429, 11.822], [2.138, 3.448, 12.103], [-2.18, 10.61, 12.146], [-2.078, 7.237, 14.017], [-7.255, 7.258, 14.051], [-3.495, 4.897, 14.438], [3.128, 7.268, 14.138], [-0.896, 4.885, 14.48], [-4.364, 12.032, 14.514], [-2.351, 2.57, 14.49], [0.468, 7.21, 14.588], [1.716, 4.902, 14.562], [-6.091, 4.925, 14.6], [-4.64, 7.227, 14.639], [-0.598, 9.569, 14.635], [-5.794, 9.602, 14.663], [0.253, 2.432, 14.677], [-3.228, 9.577, 14.675], [-2.16, 5.672, 16.86], [1.919, 8.031, 16.661], [-5.988, 7.989, 16.836], [-3.036, 12.78, 16.854], [3.053, 5.701, 16.882], [-1.011, 3.314, 16.868], [-3.605, 3.313, 16.887], [-1.867, 10.386, 16.907], [1.586, 3.308, 16.906], [-3.314, 8.011, 16.904], [-4.482, 10.438, 16.9], [0.434, 5.682, 16.918], [0.13, 0.914, 16.981], [-4.761, 5.667, 16.934], [-0.714, 8.011, 16.95], [-3.516, 4.878, 19.202], [-4.685, 7.256, 19.231], [-7.288, 7.237, 19.24], [0.228, 2.499, 19.222], [-0.913, 4.864, 19.224], [-2.069, 7.241, 19.202], [-3.245, 9.598, 19.214], [-5.848, 9.597, 19.148], [1.697, 4.892, 19.154], [0.538, 7.25, 19.267], [-0.635, 9.589, 19.195], [-6.138, 4.87, 19.189], [-4.397, 11.972, 19.185], [3.125, 7.25, 19.218], [-2.372, 2.48, 19.137], [-3.633, 3.262, 21.451], [-4.799, 5.637, 21.453], [-3.054, 12.72, 21.498], [0.133, 0.879, 21.592], [-1.021, 3.248, 21.466], [-2.177, 5.651, 21.502], [-3.334, 8.014, 21.517], [-5.951, 7.981, 21.495], [1.588, 3.269, 21.436], [0.442, 5.646, 21.492], [-0.725, 7.99, 21.555], [-1.902, 10.347, 21.492], [-4.501, 10.368, 21.473], [3.051, 5.642, 21.478], [1.887, 7.983, 21.537], [-3.55, 4.875, 23.7], [-4.708, 7.228, 23.789], [-7.284, 7.212, 23.874], [0.249, 2.434, 23.748], [-0.91, 4.871, 23.706], [-2.106, 7.226, 23.793], [-3.249, 9.57, 23.869], [-5.83, 9.554, 23.702], [1.723, 4.861, 23.672], [0.549, 7.261, 23.868], [-0.66, 9.598, 23.772], [-6.146, 4.877, 23.753], [-4.389, 11.943, 23.794], [3.146, 7.204, 23.943], [-2.376, 2.461, 23.724]]}}], "notes_on_the_results": {"notes": ["in cells 1 and 2 the two interfaces together are rich in the semiconductor's anions, as the search could choose among a face's endings and add atoms; a real contact with fewer to draw on could have another barrier", "at electron barriers under 0.16 eV the Fermi level is inside r²SCAN's own conduction band, whose electrons may hold the barrier up", "in 1 of its 2 cells the two crystals have mixed, so the interface isn't abrupt: the barrier there is that of the mixed layer found, and not of the contact's own crystal and face, and the interface energy includes the heat of that reaction, as far as this thin cell and short search let it go", "the search could add or remove atoms at the chemical potentials given, as if from a reservoir, and the interface energy includes what that gained; had the two crystals been their only source, with pure elements left over, the same cells would give 0.73 J/m², or less if those elements reacted in turn", "in cell 1 the thin contact has sheared, changed its structure or lost its order, as most atoms in its middle have left its crystal's sites, and the interface energy includes what that gained", "the learned potential has this contact's own cell up to 12% from r²SCAN's, so its choice of cells, and the strain energy that the interface energy rests on, are less sure", "the calculated gap is 0.2 to 0.4 eV narrower than the measured one"]}, "run_times": ["structure search with the learned potential PET-MAD, 2 runs (155 to 181 atoms): 1,108 to 1,470 s each on 16 vCPUs (AMD EPYC).", "r²SCAN relaxation in our DFT code (155 atoms): 528 s on 16 vCPUs (Intel Xeon).", "r²SCAN single point in our DFT code (155 atoms): 328 s on 60 vCPUs (AMD EPYC).", "r²SCAN relaxation in our DFT code (181 atoms): 200 s on 60 vCPUs (AMD EPYC).", "r²SCAN single point in our DFT code (181 atoms): 253 s on 60 vCPUs (AMD EPYC)."]}